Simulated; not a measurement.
{"formula": "Gd2ZnTiO6", "space_group": "P2_1/c", "property": "magnetic ground state among collinear orders", "method": {"name": "r²SCAN", "program": "dft", "known_error": "On compounds whose moments are Gd's in our tests, it told rightly whether a magnet has a net moment or is an antiferromagnet in 74 of 88, and gave a net moment to 14 of the 68 antiferromagnets. Its competing phases and elements may have used one too. Put on one zero, their energies agreed within 0.13 meV per atom in nine of ten, but about one magnetic run in fifty ended in another state."}, "notes": ["The moments are spins alone, and a site's is that within a sphere whose radius is about 0.4 of its atom's shortest bond.", "In a wide-gap oxide of Ti, V, Nb, Ta, Mo or W, the gap in r²SCAN is typically 0 to 15% below the measured edge of absorption, by our tests."], "caution": "Some of these results are doubtful; see the notes after them.", "values": {"magnetic_order": "antiferromagnetic", "kind_of_order_is_decided_in_this_method": true, "net_moment_μB_per_formula_unit": 0.0, "site_moments_μB": {"Gd": [6.85, -6.85]}, "list_of_orders": [{"order": "the ground state's order (spins opposed in all of the Gd–Gd pairs at 3.77 Å, all at 3.89 Å, all at 3.94 Å, none at 5.11 Å and none at 5.14 Å)", "energy_meV_per_magnetic_atom": -1.7}, {"order": "spins opposed in all of the Gd–Gd pairs at 3.77 Å, none at 3.89 Å, all at 3.94 Å, all at 5.11 Å and none at 5.14 Å", "energy_meV_per_magnetic_atom": -1.1}, {"order": "spins opposed in half of the Gd–Gd pairs at 3.77 Å, all at 3.89 Å, all at 3.94 Å, half at 5.11 Å and half at 5.14 Å", "energy_meV_per_magnetic_atom": -1.1}, {"order": "spins opposed in all of the Gd–Gd pairs at 3.77 Å, none at 3.89 Å, none at 3.94 Å, all at 5.11 Å and all at 5.14 Å", "energy_meV_per_magnetic_atom": -1.1}, {"order": "parallel spins", "energy_meV_per_magnetic_atom": 0}]}, "structure": {"cell": {"a": 5.356, "b": 5.66, "c": 9.328, "beta": 124.57}, "sites": [["Gd", "4e", 0.2311, 0.0666, 0.7484], ["Zn", "2a", 0, 0, 0], ["Ti", "2d", 0.5, 0, 0.5], ["O", "4e", 0.1508, 0.1862, 0.4472], ["O", "4e", 0.2581, 0.7074, 0.4414], ["O", "4e", 0.3662, 0.0382, 0.2576]], "relaxed_in": "r²SCAN", "starting_structure": "a calculated one from the Materials Project"}, "ground_state": {"method": "r²SCAN", "program": "dft", "energy_above_hull_meV_per_atom": 18}, "notes_on_the_results": {"notes": ["By their coarse meshes of k-points, the list's energies can be several meV off.", "Spins are opposed in all of the Gd–Gd pairs at 3.77 Å and in all at 3.89 Å. The spins form alternating (1 0 −2) layers, 2.0 to 2.3 Å apart. The pairs that O bridges at over 140° are Gd–O–Gd at 5.11 Å (156°) and 5.14 Å (155°), all parallel.", "This is the lowest state found from 14 collinear starts. The list's distances and energies, per Gd, are from rougher runs with fewer k-points, on the structure relaxed from parallel spins. With the full k-points, and relaxed only where that promised a gain, this state lies 1.7 meV per Gd below parallel spins. Relaxing this order promised next to no gain, so its structure is the one to which the parallel start relaxed. The list leaves out further states, from −1.0 up."]}}